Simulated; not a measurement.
{"formula": "Ni5Zn", "space_group": "Cmmm", "property": "magnetic moments under pressure", "method": {"name": "r²SCAN, from cells of slightly less and more volume with the shape and atoms relaxed, at 0 K", "program": "dft", "known_error": "In our tests of r²SCAN on three strongly magnetic metals, the net moment's fall with pressure was within 12% of the measured one in two of them, but three times too small in YFe₂, and in 29 crystals whose d ln m/d ln V was 1 or more, another meta-GGA found no magnetic order in half, and typically differed by a factor of two in the rest."}, "notes": ["The remaining notes are on the crystal's structure and ground state.", "r²SCAN can give a metal moments that are too large, or that the real one lacks, and can choose the wrong order."], "structure": {"cell": {"a": 3.515, "b": 10.533, "c": 3.514}, "sites": [["Ni", "2a", 0, 0, 0], ["Ni", "4i", 0, 0.3307, 0], ["Ni", "4j", 0, 0.1692, 0.5], ["Zn", "2c", 0.5, 0, 0.5]], "relaxed_in": "r²SCAN", "starting_structure": "a calculated one from the Alexandria database"}, "values": {"log_moment_slope_with_log_volume": 1.19, "hydrostatic_bulk_modulus_GPa": 199}, "ground_state": {"method": "r²SCAN", "program": "dft", "energy_above_hull_meV_per_atom": 17, "magnetic_order": "ferromagnetic"}, "notes_on_the_results": {"notes": ["With 2% less and more volume (steps of 0.02 in ln V), and the shape and atoms relaxed, in the same magnetic order, the pressure changes by +4.18 and −3.79 GPa, which is a bulk modulus of 199 GPa. Each 1% of volume changes a by 0.32%, b by 0.34% and c by 0.34%.", "The integral of the spin density's size, which is 0.59 μB per atom, changes by −2.46% when squeezed and by +2.30% when stretched, so d ln m/d ln V is 1.19. The net moment changes by −0.058 and +0.052 μB per formula unit."]}, "run_times": {"this_property": ["r²SCAN relaxation in a fixed cell, 8 runs (6 atoms, 1,344 k-points, spin-polarised): from 15 s (1 step) to 27 s (3 steps) on 16 vCPUs (AMD EPYC), summing to 2.7 min."]}}